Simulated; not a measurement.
{"property": "core-level binding energies and their shifts (XPS)", "surface": "α-cristobalite SiO₂(101) with 4.9 Si–CH₃ per nm²", "species": "F2 (fluorine), after a reaction on the surface. It is split into CH3F (with CH3 from the slab, with no bond to the surface) and F (bonded to the surface's Si). Within the adsorbate 1 F–F bond opened. Within the slab 1 Si–C bond opened.", "structure_from": "r²SCAN+rVV10 in our DFT code relaxed it, after a search with a learned potential. That search was for the whole adsorbate and met this product on the way, so other products may lie lower, and the barrier to it wasn't calculated. In that functional it lies at -6.41 eV from the clean slab and the free adsorbate.", "series": ["Core levels of the products of the adsorption of fluorinating gases on α-cristobalite SiO₂(101) with 4.9 Si–CH₃ per nm², changing the gas", "Core levels of the products of the adsorption of F2 on α-cristobalite SiO₂(101), changing how the surface is ended"], "slab": "The slab was cut from the bulk crystal, with two sheets of tetrahedra. Its lowest layers are held at the bulk's places, and their cut bonds are capped with H. Its top was annealed with the learned potential PET-MAD-S 1.6, and r²SCAN+rVV10 then chose among several forms. Here its cell has 56 O, 32 Si, 32 H, 8 C and 2 F in all, on 1.63 nm², which makes 0.61 of the added species per nm².", "definition": "A binding energy is the energy that takes one electron out of that atom's core shell, with the other electrons relaxed and the nuclei held, as in the main line of an X-ray photoelectron spectrum (XPS). It counts from the clean face's vacuum level, with the substrate's own lines held where they are on the clean face, as spectra are aligned in practice. A measured spectrum counts from the sample's Fermi level, and so lies several eV lower, so it's the distances between the lines here, the substrate's included, that compare with one. A shift is this line less the other, so that a positive one is a higher binding energy. Its initial-state part is the change in the depth of the shell's Kohn–Sham level without a hole, and its final-state part is the rest, which is negative where the hole is better screened. Satellites, multiplets and vibrations are left out.", "method": "Plane-wave PAW DFT in VASP 6.6.1, in r²SCAN, HSE06 and PBEsol, all on that one structure, with a cutoff of 450 eV, real-space projectors, Gaussian smearing of 0.05 eV, the Γ point, and the Coulomb kernel cut off across the vacuum. The PAW files are O, Si_GW, H, C and F. Each energy is the difference of two self-consistent total energies, with and without the hole (ΔSCF). The hole is spherical and has no spin, and the rest of the core is frozen. The runs have no spin. The electron leaves the slab. Our own classical correction turns the thin slab, with a hole in every cell, into a thick solid with one hole. It treats the hole as a charge in a layered dielectric (after Komsa and Pasquarello, Phys. Rev. Lett. 110, 095505, 2013), whose permittivity is the slab's own answer to a field in r²SCAN. With a hole the bands' fillings are held, with few or no empty bands, so VASP's warnings of too few bands and of their order are expected. The energy is minimised until a step gains under 3 meV, or for at most 16 steps (twice, if those still gain over 30), in PBEsol from the ground state's orbitals, and then in each other functional from the last one's. That aims at the state which grows out of the ground state, though where the hole pulls an empty level down, electrons can drift into it. Charges are Bader's, from critic2, and count the hole's own. They're only a rough guide to a shift, since a hole makes its atom's basin swell, and the border between two atoms of one element moves easily. So a species' gain of Bader electrons overstates what the hole draws from the slab, most of all where its atom is bonded to the surface. A bond here is a distance within about 0.4 Å of the sum of two covalent radii.", "scale": "The calculation gives only differences, so each functional is made to match one measured line of each element, which no shift depends on: F 1s at 694.31 eV in HF gas (as given by Beach, 1985); Si 2p3/2 at 107.1 eV in SiH4 gas (our estimate from the 107.3 eV that Ozaki et al., 2016 give for Si 2p, which we take for the doublet's centre); C 1s at 290.84 eV in CH4 gas (as given by Wang and Chong, 2025); O 1s at 539.9 eV in H2O gas (as given by Ozaki et al., 2016).", "known_errors": "Our lab check was on OH, water and small molecules on oxides, half of them on TiO₂. r²SCAN missed 14 measured shifts between two lines of one element in one sample by 0.30 eV on average, or 11% of their mean size (HSE06 by 0.31 eV and PBEsol by 0.29 eV), and by 1.1 at most, and had the right sign in 14 of the 14 of 0.2 eV or more. It missed 4 distances between lines of unlike elements by 0.34 eV on average, or 0.16% (HSE06 by 0.26 eV and PBEsol by 0.53 eV), and by 0.5 at most. That met our own marks. It had no case like this one, with such a species on this sort of substrate, so these values' errors may be larger. On the molecules by which we chose the PAW files, r²SCAN's shifts differed on average from those of all-electron PySCF, whose whole core relaxes, by 0.03 eV for F (3%; 8 molecules; 0.01 eV in the final-state part alone), 0.18 eV for Si (7%; 6 molecules; 0.11 eV in the final-state part alone), 0.05 eV for C (1%; 10 molecules; 0.03 eV in the final-state part alone) and 0.03 eV for O (2%; 8 molecules; 0.05 eV in the final-state part alone). In tests on a few insulators and semiconductors, a line moved by 0.03 eV on average and 0.16 at most with the holes twice as far apart, at the same coverage (21 holes, in PBEsol); by 0.03 eV on average and 0.10 at most with a thicker slab (9 holes, in PBEsol); by 0.01 eV on average and 0.08 at most with a finer k-mesh (15 holes, in PBEsol); by 0.03 eV on average and 0.13 at most with a cutoff of 600 eV and exact projectors (9 holes, in r²SCAN). Between our thin slabs of one compound, the distance of the substrate's own lines from each other varies by up to about 0.4 eV (0.7 in SrTiO₃). No shift of a surface species from a free molecule was checked against measurements, and such a one also has the error of the face's vacuum level. The lines are for this coverage, and include the field of the species in the other cells. In three PBEsol tests outside metals, a quarter of the coverage moved a line by 0.14 to 0.37 eV, or 14 to 27% of the species' change to the vacuum level. A line also depends on its structure: bonds 0.02 Å shorter moved one molecule's Hf 4f by 0.22 eV.", "substrate": {"about": "Its own lines are of a hole on one atom near the clean slab's middle, which is only 4 Å under its outermost atoms, moved by their initial-state shifts to the mean of that element's atoms there.", "binding_energy_eV": {"Si 2p3/2": {"r²SCAN": 107.46, "HSE06": 107.46, "PBEsol": 107.22}, "O 1s": {"r²SCAN": 536.82, "HSE06": 536.75, "PBEsol": 536.8}}, "electronic_permittivity_in_the_slab's_middle_in_r²SCAN": 2.2, "change_of_the_vacuum_level_from_the_clean_face's_in_r²SCAN_eV": 0.37}, "lines": [{"line": "F 1s", "atom": "F1", "which_is": "F, bonded to Si of the surface", "atoms_like_it_with_itself": 1, "bond_lengths_ang": {"surface Si": [1.59]}, "height_over_the_clean_face's_outermost_heavy_atom_ang": -0.8, "binding_energy_eV": {"r²SCAN": 691.68, "HSE06": 691.6, "PBEsol": 691.58}, "shifts": [{"from": "free F2's F bonded to F", "eV": {"r²SCAN": -5.06, "HSE06": -5.13, "PBEsol": -5.27}, "initial-state_part_in_r²SCAN_eV": -3.39, "final-state_part_in_r²SCAN_eV": -1.67}], "in_r²SCAN": {"bader_charge_without_and_with_the_hole_e": [-0.85, -0.02], "species'_gain_of_bader_electrons_with_the_hole": 0.13, "correction_for_the_hole's_images_already_included_eV": 1.97}}, {"line": "F 1s", "atom": "F2", "which_is": "F, bonded to C of the surface", "atoms_like_it_with_itself": 1, "bond_lengths_ang": {"surface C": [1.4]}, "height_over_the_clean_face's_outermost_heavy_atom_ang": 1.6, "binding_energy_eV": {"r²SCAN": 691.45, "HSE06": 691.41, "PBEsol": 691.52}, "shifts": [{"from": "free F2's F bonded to F", "eV": {"r²SCAN": -5.3, "HSE06": -5.33, "PBEsol": -5.32}, "initial-state_part_in_r²SCAN_eV": -3.87, "final-state_part_in_r²SCAN_eV": -1.43}], "in_r²SCAN": {"bader_charge_without_and_with_the_hole_e": [-0.68, 0.07], "species'_gain_of_bader_electrons_with_the_hole": 0.26, "correction_for_the_hole's_images_already_included_eV": 2.22}}, {"line": "Si 2p3/2", "atom": "Si3", "which_is": "surface Si bonded to 3 O, and to F of the species", "atoms_like_it_with_itself": 1, "bond_lengths_ang": {"O": [1.6, 1.6, 1.61], "species F": [1.59]}, "height_over_the_clean_face's_outermost_heavy_atom_ang": -2.3, "binding_energy_eV": {"r²SCAN": 108.17, "HSE06": 108.2, "PBEsol": 107.9}, "shifts": [{"from": "the substrate's own line", "eV": {"r²SCAN": 0.71, "HSE06": 0.73, "PBEsol": 0.68}, "initial-state_part_in_r²SCAN_eV": 0.44, "final-state_part_in_r²SCAN_eV": 0.27}], "in_r²SCAN": {"bader_charge_without_and_with_the_hole_e": [3.24, 3.54], "correction_for_the_hole's_images_already_included_eV": 1.91}}, {"line": "C 1s", "atom": "C4", "which_is": "surface C bonded to 3 H, and to F of the species", "atoms_like_it_with_itself": 1, "bond_lengths_ang": {"H": [1.09, 1.09, 1.09], "species F": [1.4]}, "height_over_the_clean_face's_outermost_heavy_atom_ang": 0.8, "binding_energy_eV": {"r²SCAN": 291.99, "HSE06": 292.01, "PBEsol": 291.87}, "in_r²SCAN": {"bader_charge_without_and_with_the_hole_e": [0.56, -0.43], "correction_for_the_hole's_images_already_included_eV": 2.17}}], "agreement_of_the_functionals": {"shifts_whose_sign_they_agree_on": 3, "shifts_whose_sign_they_disagree_on": 0, "their_mean_span": "0.09 eV, or 3% of the shifts' mean size"}, "clean_face's_top_atoms'_binding_energies_in_r²SCAN_eV": ["C bonded to 3 H and Si, 0.0 Å deep: 289.29", "Si bonded to 3 O and C, 1.7 Å deep: 107.06", "Si bonded to 4 O, 2.8 Å deep: 107.51", "C bonded to 3 H and Si, 0.5 Å deep: 289.20", "Si bonded to 3 O and C, 2.2 Å deep: 107.03"], "structure": {"about": "In Å, with z along the outward normal. The atoms with lines are numbered, and the rest of the species and the slab's nearest atoms follow.", "cell_ang": [[12.857, 0.0, 0.0], [-2.052, 12.692, 0.0], [0.0, 0.0, 21.0]], "atoms": ["F1 0.00 0.00 0.00", "F2 -2.37 -2.85 2.39", "Si3 -0.05 -0.54 -1.49", "C4 -1.63 -1.94 1.63", "H -0.86 -2.50 1.09", "H -1.17 -1.22 2.30", "H -2.30 -1.44 0.93", "O 0.55 0.59 -2.45", "O -1.57 -0.90 -1.87", "O 0.84 -1.87 -1.54", "H -1.96 -5.00 1.51", "H -4.53 -3.06 1.14", "H 2.62 0.02 0.90", "Si 0.69 -3.44 -1.97", "Si -3.05 -0.23 -1.95", "H -0.84 2.82 0.77", "Si 1.30 2.03 -2.44", "O -2.88 1.32 -1.54", "C -1.75 -5.81 0.80", "H 0.86 3.16 1.06", "C -5.47 -2.61 0.81", "O 2.50 2.05 -1.37"]}, "run_times": ["the ground state of a slab in VASP, in PBEsol and then r²SCAN and then HSE06, with its answer to a field (130 atoms): 1,599 s on 16 vCPUs (AMD EPYC).", "a core hole of a slab in VASP, in PBEsol and then r²SCAN and then HSE06, 4 runs (130 atoms): 687 to 865 s each on 16 vCPUs (AMD EPYC, Intel Xeon)."]}